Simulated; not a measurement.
{"title": "Diffusion of Y through V₂AlC, by Al vacancies", "series": ["Guests in V₂AlC, on the Al site", "Y in conducting carbides, on a metal's site"], "method": "Plane-wave PAW DFT in our DFT code, in a neutral periodic cell of the ideal crystal, of fixed size, at 0 K, with no zero-point energy or spin–orbit coupling. The learned potential PET-OMat-S 1.0 proposed starting structures, and gives none of the values. r²SCAN relaxed them with quicker settings: a 2×2×2 k-mesh, a smearing of 0.2 eV, coarser grids, larger cores for a host's late metals, and plane waves that fade out around 390 eV. r²SCAN's energies are single points at those structures, on a 6×6×5 mesh (interpolated from a coarser one) with that cutoff at 390 eV and a search for lower electronic and magnetic states, and are extrapolated from a smearing of 0.1 eV to none. PBEsol, RPBE and optB86b-vdW gave single points on the coarse mesh, with spin only where r²SCAN has moments and with those structures stretched to each one's own lattice, and take r²SCAN's correction for the mesh.", "search": "The potential found 7 forms and tried 34 paths between them. r²SCAN then made 5 relaxations, screened the saddles that could matter by single points, and made 4 climbing-image elastic bands, from bent starts. No saddle's vibrations were calculated. The search allows one vacancy, within 5.7 Å of the guest, and at most one host atom on a wrong site, so it leaves out clusters of vacancies. This is diffusion through the perfect lattice, while in a real film grain boundaries are often much faster.", "definitions": "The migration barrier is the highest saddle of the lowest path found on which the guest can travel without end, over the defect's lowest form. The pair has to travel as a whole, so the vacancy must also get round the guest, or leave it and come back. A binding energy is positive where the two attract. The activation energies are the highest saddle over the lone guest on its site, with and without the cost of making the vacancy, and hold at low temperature while few guests are paired. But where a vacancy costs less than the binding energy, most guests on these sites are paired in equilibrium, so the one with equilibrium vacancies counts from the pair, and equals the migration barrier. Clusters aren't allowed for. A guest that prefers another sort of site has to pay that difference too. A removed host atom joins its own pure element (body-centred cubic V; face-centred cubic Al; diamond), so energies for different sites aren't for one equilibrium. A relaxation volume is by how much the defect would swell the crystal at a fixed shape (which the bulk modulus also assumes), and directions are on the conventional cell's three axes.", "known_errors": "Against measurements, the main method's activation energies with equilibrium vacancies, taken at a pure element's chemical potential or midway between the two and not at these records' narrower limits, were 51% off on average (2.25 eV, and at worst 101% too high, for Mo in MoSi₂) for 10 cases in TiC, ZrC, NbC, NiAl, MoSi₂, TiSi₂, CoSi₂ and TiN, and 9 were too high. That misses our mark for the values. The other functionals erred alike. The cell's size and the search's limits explain a part. The rest, which wasn't tested, is probably that real samples are off stoichiometry, and diffuse by clusters of defects or along boundaries. So diffusion in a real film may be many decades faster. The barrier wasn't checked apart from the other terms. In tests, a final mesh 1.6 times as dense moved 9 barriers by 0.01 eV on average (0.4% of their size, and 0.03 eV at most), and 21 vacancies' formation energies by 0.03 eV on average (1.4% of their size, and 0.13 eV at most). Cells of twice the size moved 14 barriers by 0.09 eV on average (3.0% of their size, and 0.39 eV at most), and 12 vacancies' formation energies by 0.07 eV on average (2.3% of their size, and 0.29 eV at most). VASP in our DFT code's place moved 7 barriers by 0.01 eV on average (0.3% of their size, and 0.02 eV at most), and 4 vacancies' formation energies by 0.01 eV on average (0.3% of their size, and 0.02 eV at most). The search can miss a lower path or form. Of 53 routes that a test searched again, twice as hard and with other potentials, 4 ended with a saddle or a resting form over 0.1 eV lower, and 2 with one that much higher, by up to 23% of the barrier. Binding energies are less sure in proportion. The denser mesh moved 7 of them by 0.03 eV on average (9% of their size, and 0.06 eV at most), and the larger cells moved 10 by 0.04 eV (10%, and 0.14 eV at most).", "doubts": ["Some of these results are doubtful; see the notes after them."], "host": {"name": "V₂AlC", "structure": "layered MAX phase", "space_group": "P6_3/mmc (194)", "r²SCAN lattice constants, Å": [2.886, 2.886, 13.119], "r²SCAN bulk modulus, GPa": 185, "supercell": "128 sites, at least 11.54 Å from their images", "formation energy, eV per atom": {"r²SCAN": -0.62, "PBEsol": -0.58, "RPBE": -0.56, "optB86b-vdW": -0.57}}, "values": {"migration barrier, eV": {"r²SCAN": 0.91, "PBEsol": 0.6, "RPBE": 0.7, "optB86b-vdW": 0.71}, "vacancy's formation energy, eV": {"against pure Al": {"r²SCAN": 2.98, "PBEsol": 2.94, "RPBE": 2.66, "optB86b-vdW": 2.86}}, "activation energy with equilibrium vacancies, eV": {"against pure Al": {"r²SCAN": 3.48, "PBEsol": 3.41, "RPBE": 3.14, "optB86b-vdW": 3.34}}, "binding energy of the lowest pair, eV": {"PBEsol": 0.13, "RPBE": 0.22, "optB86b-vdW": 0.24}, "activation energy at a fixed concentration of vacancies, eV": {"PBEsol": 0.47, "RPBE": 0.48, "optB86b-vdW": 0.47}, "r²SCAN binding energy of a pair 5.0 Å apart, partly with the quicker settings, eV": 0.08, "the path's highest hop that moves the guest": {"in which": "the guest moves 1.66 Å", "its top over the lowest pair, eV": {"r²SCAN": 0.28, "PBEsol": 0.01, "RPBE": 0.2, "optB86b-vdW": 0.18}}, "directions": "That barrier is for travel within the (0 0 1) plane or any equivalent. No way in all three dimensions was established. A vacancy that goes further than 5.7 Å from the guest wasn't tried, and might open more directions at that barrier."}, "rates": {"about": "Each is log₁₀ of a rate in s⁻¹, as ν exp(−E/kT) with that functional's energy. ν is 4.3 THz, the frequency in a sine-shaped well of the limiting hop's r²SCAN height, length and mass. That leaves out the entropy and the number of equivalent hops, which can add two or more decades, and an error of 0.1 eV is 0.75 decades at 400 °C.", "one pair's passages over the highest saddle": {"100 °C": {"r²SCAN": 0.4, "PBEsol": 4.6, "RPBE": 3.2, "optB86b-vdW": 3.0}, "400 °C": {"r²SCAN": 5.8, "PBEsol": 8.2, "RPBE": 7.4, "optB86b-vdW": 7.3}, "800 °C": {"r²SCAN": 8.4, "PBEsol": 9.8, "RPBE": 9.3, "optB86b-vdW": 9.3}}}, "the lowest form, in r²SCAN": {"form": "The guest lies off the sites, 0.7 Å from the nearest. Empty or shared site: Al (2.1 Å from the guest). An atom of V (2.7 Å from the guest) stands on a site of Al.", "guest's nearest atoms' distances, Å": {"C": [2.38, 2.4, 2.56], "V": [2.75, 2.87, 2.89, 2.98, 3.06], "Al": [2.76]}, "guest's moment, μB": 0.03, "relaxation volume, Å³": 8.8, "atoms around the guest (x y z from it, Å)": "C 0.17 -1.58 1.77; C -1.31 1.02 1.74; C 1.63 1.00 1.70; V 1.99 -0.81 -1.71; Al 0.26 2.21 -1.64; V -1.29 -2.46 0.72; V -2.80 0.19 0.70; V 1.65 -2.39 0.67; V -1.28 2.71 0.65; V 3.08 0.17 0.63; V -1.25 -0.66 2.85; V 1.64 2.68 0.64; V 1.59 -0.65 2.83; V 0.18 1.79 2.82; Al 0.21 -3.04 -1.49"}, "the highest saddle, in r²SCAN": {"on a hop in which": "an atom of Al moves 2.67 Å", "that atom's nearest atoms' distances, Å": {"Al": [2.48, 2.71], "V": [2.54, 2.54, 2.87, 2.87, 3.01, 3.01]}, "guest's nearest atoms' distances, Å": {"V": [2.66, 2.66, 2.84, 2.84, 2.99, 2.99], "Al": [2.89, 2.94, 3.11, 3.11, 3.25, 3.35]}, "guest's moment, μB": 0.0, "relaxation volume, Å³": 12.5, "atoms around the guest (x y z from it, Å)": "V 1.10 0.88 2.25; V 1.10 0.88 -2.25; V -0.40 -1.74 2.21; V -0.40 -1.74 -2.21; Al 1.08 -2.68 0.00; Al 0.91 2.80 0.00; V -1.85 0.81 2.20; V -1.85 0.81 -2.20; Al -1.90 2.46 0.00; Al -1.78 -2.54 0.00; Al -3.25 -0.02 0.00; Al 3.01 1.47 0.00"}, "path": {"about": "Energies here are r²SCAN's with the quicker settings, over form A, which is the lowest with the final ones. These hops can be repeated without end, and each round advances the guest by 2.5 Å along [2 1 0] on average.", "forms": {"A": {"energy, eV": 0.0, "form": "The guest lies off the sites, 0.7 Å from the nearest. Empty or shared site: Al (2.1 Å from the guest). An atom of V (2.7 Å from the guest) stands on a site of Al."}, "B": {"energy, eV": 0.17, "form": "The guest is on a site of Al, 0.61 Å from its centre. Empty site: Al (2.3 Å from the guest)."}, "C": {"energy, eV": 0.37, "form": "The guest is on a site of Al, 0.06 Å from its centre. Empty site: Al (4.9 Å from the guest)."}, "D": {"energy, eV": 0.34, "form": "The guest is on a site of Al, 0.03 Å from its centre. Empty site: Al (5.0 Å from the guest)."}}, "hops": [{"from": "B", "to": "C", "in which": "an atom of Al moves 2.72 Å", "top, eV": 0.93}, {"from": "C", "to": "B", "in which": "an atom of Al moves 2.72 Å", "top, eV": 0.93}, {"from": "B", "to": "D", "in which": "an atom of Al moves 2.67 Å", "top, eV": 0.92}, {"from": "D", "to": "B", "in which": "an atom of Al moves 2.67 Å", "top, eV": 0.92}, {"from": "B", "to": "B", "in which": "the guest moves 1.66 Å", "top, eV": 0.29}]}, "notes_on_the_results": {"doubts": ["A host atom's hop limits the path, and atoms can take wrong sites well under its top. Cycles with two host atoms on wrong sites weren't tried, so the barrier is an upper bound.", "The host's atoms are arranged otherwise in the lowest pair than round the lone vacancy. The other methods take r²SCAN's choice for each, which may itself make their binding energies differ."]}, "run_times": ["r²SCAN relaxation of the perfect supercell, in our DFT code (128 atoms): 65 s on 16 vCPUs (AMD EPYC).", "r²SCAN single points at the full cutoff, on the fine mesh with a search for lower electronic states, and on the coarse mesh, in our DFT code, 2 runs (127 to 128 atoms): 809 to 1,558 s each on 16 vCPUs (AMD EPYC).", "single points in PBEsol, RPBE, optB86b-vdW, in our DFT code, 2 runs (127 to 128 atoms): 161 to 207 s each on 8 vCPUs (AMD EPYC).", "relaxations of a reference crystal or molecule in each functional, in our DFT code, 10 runs (1 to 8 atoms): 4 to 51 s each on 8 vCPUs (AMD EPYC, Intel Xeon).", "a search for forms and paths with the learned potential PET-OMat-S 1.0, which only proposes structures (127 atoms): 310 s on 8 vCPUs (Intel Xeon).", "a stretch of the search for the lowest path, which is many r²SCAN relaxations and elastic bands, in our DFT code (127 atoms): 82 s on one H100.", "r²SCAN single points at the full cutoff, on the fine mesh with a search for lower electronic states, and on the coarse mesh, in our DFT code, 5 runs (127 to 128 atoms): 38 to 78 s each on one H100.", "single points in PBEsol, RPBE, optB86b-vdW, in our DFT code, 2 runs (127 to 128 atoms): 10 to 68 s each on one H100.", "a search for single sites' forms with the learned potential PET-OMat-S 1.0, which only proposes structures, 2 runs (127 to 128 atoms): 95 to 288 s each on 4 vCPUs (AMD EPYC).", "r²SCAN relaxations of one site, in our DFT code, 2 runs (127 to 128 atoms): 104 to 174 s each on 8 vCPUs (AMD EPYC, AMD EPYC 9755)."]}